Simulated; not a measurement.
{"formula": "Na3Ce3PuS8", "space_group": "R-3m", "property": "magnetic ground state among collinear orders", "method": {"name": "r²SCAN+rVV10", "program": "dft", "known_error": "On compounds of Ce, Yb and the actinides in our tests, it told rightly whether a magnet has a net moment or is an antiferromagnet in 29 of 41, and gave moments to 30 of 43 that have no magnetic order."}, "notes": ["The moments are spins alone, and a site's is that within a sphere whose radius is about 0.4 of its atom's shortest bond.", "A label such as S2 counts that element's sites, in the structure's order.", "The polarisation is averaged over about 0.1 eV.", "r²SCAN leaves the 4f electron of trivalent Ce at the Fermi level, which can make an insulator a metal. A partly filled 4f shell has several states in r²SCAN, and a calculation can end in one that is up to 0.1 eV per atom above the lowest.", "A partly filled 5f shell has several states in r²SCAN, and a calculation can end in one that is up to 0.1 eV per atom above the lowest, with another gap and another ranking of the magnetic orders.", "The moments on plutonium are the spins alone, without the orbital moment, which opposes the spin and is usually as large or larger. The real moments on plutonium, and their order, may be quite different, or they may vanish. With five 5f electrons plutonium's real moment is about 1 μB at most, and with six it is zero, so a larger spin here doesn't mean a larger real moment.", "r²SCAN+rVV10 can give a metal moments that are too large, or that the real one lacks, and can choose the wrong order.", "The moment on Ce is the spin alone, without the orbital moment, which opposes the spin and is usually larger."], "caution": "Some of these results are doubtful; see the notes after them.", "structure": {"cell": {"a": 8.241, "c": 19.464}, "sites": [["Na", "9d", 0.5, 0, 0.5], ["Ce", "9e", 0.5, 0, 0], ["Pu", "3a", 0, 0, 0], ["S", "6c", 0, 0, 0.2542], ["S", "18h", 0.1628, 0.8372, 0.0756]], "relaxed_in": "r²SCAN+rVV10", "starting_structure": "a calculated one from the Alexandria database"}, "values": {"magnetic_order": "ferromagnetic", "kind_of_order_is_decided_in_this_method": false, "net_moment_μB_per_formula_unit": 7.0, "magnetisation_T": 0.21, "site_moments_μB": {"Ce": 0.83, "Pu": 4.4, "S2": -0.05}, "spin_polarisation_at_fermi_level_percent": 100, "whole_band_gap_of_the_insulating_spin_eV": 2.95, "list_of_orders_from_another_structure_or_filling": [{"order": "parallel spins", "energy_meV_per_magnetic_atom": 0}, {"order": "spins opposed in all of the Ce–Ce pairs at 6.91 Å and none of the Ce–Pu pairs at 4.12 Å", "energy_meV_per_magnetic_atom": 0.0}, {"order": "Ce opposed to Pu (spins opposed in none of the Ce–Ce pairs at 6.91 Å and all of the Ce–Pu pairs at 4.12 Å)", "energy_meV_per_magnetic_atom": 24}]}, "ground_state": {"method": "r²SCAN+rVV10", "program": "dft", "energy_above_hull_meV_per_atom": 29}, "notes_on_the_results": {"notes": ["By their coarse meshes of k-points, the list's energies can be several meV off.", "The runs in the list of orders had another structure, spin state or filling of the orbitals than the ground state, so their energies don't measure the coupling of its spins.", "The magnetic order is undecided, since the lowest states are too close to rank with confidence. One of them has opposed spins and no net moment, and the values are for another.", "This is the lowest state found from 15 collinear starts. The list's distances and energies, per Ce or Pu atom, are from rougher runs with fewer k-points, on one structure close to the final one. With the two compared states relaxed and with the full k-points, the best other state lies 0.1 meV per Ce or Pu atom higher. The list leaves out further states, from +49 up.", "Parallel spins gain 36 meV per Ce or Pu atom on leaving the crystal's symmetry, under which the electrons share a degenerate level's orbitals equally. That comes from filling some of those orbitals rather than others, together with the distortion, and mostly from the filling if the atoms hardly move.", "Spin–orbit coupling, which the search of orders leaves out, splits an f shell's levels by itself, so the real crystal may gain nothing by distorting.", "The ground state's Fermi level lies less than 0.1 eV below a gap of about 0.4 eV, with 1 hole between them for every 15 atoms. It is a half-metal, with its gap in the minority spin. r²SCAN puts the filled 5f levels of plutonium too high and the empty ones too low, which can close a gap, and then makes its magnetic order and spin polarisation unreliable.", "Its bands and formation energy have no values with spin–orbit coupling, since the run with it ended with other moments than the run without, which may or may not be the coupling's doing.", "The sizes of their spin moments in μB with the coupling, and in brackets without it, are: Ce 0.82 (0.83), Pu 4.17 (4.40), net 1.94 (7.00) per formula unit."]}}